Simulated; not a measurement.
{"formula": "Cs2RbHg2Br7", "space_group": "I4/mmm", "property": "band gap", "method": {"name": "HSE06, without phonons or spin–orbit coupling, but for the values that name the coupling", "program": "dft", "known_error": "In our tests on 27 semiconductors to which it gave under 1 eV, HSE06 missed the measured gap by 0.2 eV on average."}, "notes": ["The change that spin–orbit coupling makes to the gap is from HSE06 made self-consistent with it.", "In our tests on 16 gaps under 4 eV, HSE06 with the coupling was 0.2 eV narrower than measured on average, and it can be 1 eV narrower in an ionic crystal.", "Coordinates of k are in the reciprocal axes of the conventional cell."], "structure": {"cell": {"a": 5.552, "c": 28.228}, "sites": [["Cs", "4e", 0, 0, 0.1769], ["Rb", "2a", 0, 0, 0], ["Hg", "4e", 0, 0, 0.4001], ["Br", "2b", 0, 0, 0.5], ["Br", "4e", 0, 0, 0.3037], ["Br", "8g", 0, 0.5, 0.0906]], "relaxed_in": "r²SCAN+rVV10", "starting_structure": "a calculated one from the Alexandria database"}, "values": {"band_gap_eV": 0.75, "gap_type": "indirect", "valence_top_at": "zone-boundary point k = (0.5, 0.5, 0)", "conduction_bottom_at": "Γ", "least_direct_gap_eV": 1.79, "least_direct_gap_at": "Γ", "band_gap_with_spin_orbit_eV": 0.7, "least_direct_gap_with_spin_orbit_eV": 1.61}, "ground_state": {"method": "r²SCAN+rVV10", "program": "dft", "energy_above_hull_meV_per_atom": 22, "band_gap_eV": 0.28, "band_gap_with_spin_orbit_eV": 0.23, "magnetic_order": "none"}, "run_times": {"this_property": ["HSE06 single point with band energies, 2 runs (12 atoms): 6 s (9 k-points, bands at 1 k-point) and 46 s (49 k-points, bands at 5 k-points) on 16 vCPUs.", "HSE06+SOC single point with band energies (12 atoms, 9 k-points, bands at 1 k-point): 29 s on 16 vCPUs (AMD EPYC).", "Together these used 22 vCPU-minutes."]}}